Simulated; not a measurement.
{"formula": "ScFe4Sb12", "space_group": "Im-3", "property": "magnetic moments under pressure", "method": {"name": "r²SCAN, from cells of slightly less and more volume with the shape and atoms relaxed, at 0 K", "program": "dft", "known_error": "In our tests of r²SCAN on three strongly magnetic metals, the net moment's fall with pressure was within 12% of the measured one in two of them, but three times too small in YFe₂, and in 29 crystals whose d ln m/d ln V was 1 or more, another meta-GGA found no magnetic order in half, and typically differed by a factor of two in the rest."}, "notes": ["The values leave out spin–orbit coupling.", "The remaining notes are on the crystal's structure and ground state.", "r²SCAN puts the magnetic metals Cr, Fe and Co too low in energy beside many of their compounds, so one that has been made can seem unstable, most of all where that element is among its competing phases.", "r²SCAN can give a metal moments that are too large, or that the real one lacks, and can choose the wrong order."], "values": {"log_moment_slope_with_log_volume": 3.95, "hydrostatic_bulk_modulus_GPa": 73.3}, "structure": {"cell": {"a": 9.158}, "sites": [["Sc", "2a", 0, 0, 0], ["Fe", "8c", 0.25, 0.25, 0.25], ["Sb", "24g", 0, 0.1586, 0.3323]], "relaxed_in": "r²SCAN", "starting_structure": "a calculated one from the Alexandria database"}, "ground_state": {"method": "r²SCAN", "program": "dft", "energy_above_hull_meV_per_atom": 118, "magnetic_order": "antiferromagnetic"}, "notes_on_the_results": {"notes": ["With 2% less and more volume (steps of 0.02 in ln V), and the shape and atoms relaxed, in the same magnetic order, the pressure changes by +1.55 and −1.39 GPa, which is a bulk modulus of 73.3 GPa.", "The integral of the spin density's size, which is 0.42 μB per atom, changes by −7.90% when squeezed and by +7.92% when stretched, so d ln m/d ln V is 3.95."]}, "run_times": {"this_property": ["r²SCAN relaxation in a fixed cell, 3 runs (34 atoms, 128 k-points, spin-polarised): from 2.1 min to 4.0 min (both of those: 3 steps) on 16 vCPUs, summing to 8.8 min."]}}